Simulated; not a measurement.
{"series": "GaN with 2 X on cation sites and 1 Ta on cation sites, in a cell of 48 formula units, stress-free", "what_changes": "the element X", "about": "These values are gathered from the members' own records, and the series may have further members that aren't given here. A pair of members is compared in the methods that have both. The methods disagree on it if two put it in opposite orders, each by more than any stated margin, and it's otherwise too close to tell if one is within that margin. Signs are counted likewise. A percentage is null where the mean size is within the margin. Agreement between methods doesn't show that they're right.", "quantities": [{"quantity": "the rock salt phase's energy over the wurtzite phase's, in meV per formula unit", "methods_and_checks": ["DFT, from structures that the learned potential PET-MAD proposed. Each semilocal functional has its own relaxations, and any other method is a single point on those of r²SCAN+rVV10. Rock salt's cations are always quasi-random. The nearest checks against measurements follow, for r²SCAN+rVV10. The dopant's share past which rock salt is lower than wurtzite, against where it first appears in films: 33% off on 4 values (mark 25%). This missed our marks. It's 49% against 35 to 40% in AlScN, 37% against 58% in ZnMgO, and 19% against 30% in AlCrN."], "members": [{"member": "Mg", "r²SCAN+rVV10": 791.2, "r²SCAN": 846.6, "PBEsol": 760.3, "LDA": 775.9, "HSE06": 853.1}, {"member": "Ca", "r²SCAN+rVV10": 766.6, "r²SCAN": 822.3, "PBEsol": 733.1, "LDA": 746.8, "HSE06": 832.4}, {"member": "Zn", "r²SCAN+rVV10": 830.4, "r²SCAN": 886.1, "PBEsol": 801.2, "LDA": 819.5, "HSE06": 891.9}], "agreement": {"margin": 2.0, "all methods": {"on_each_member's_sign": {"agree": 3, "disagree": 0}, "on_each_pair's_order": {"agree": 3, "disagree": 0}}, "r²SCAN against r²SCAN+rVV10": {"on_each_member's_sign": {"agree": 3, "disagree": 0}, "on_each_pair's_order": {"agree": 3, "disagree": 0}, "mean_difference": 55.6, "mean_absolute_difference_as_percent_of_the_mean_size": 7.0, "mean_absolute_difference_in_changes_between_members_as_percent_of_their_mean_size": 0.5}, "PBEsol against r²SCAN+rVV10": {"on_each_member's_sign": {"agree": 3, "disagree": 0}, "on_each_pair's_order": {"agree": 3, "disagree": 0}, "mean_difference": -31.2, "mean_absolute_difference_as_percent_of_the_mean_size": 3.9, "mean_absolute_difference_in_changes_between_members_as_percent_of_their_mean_size": 6.7}, "LDA against r²SCAN+rVV10": {"on_each_member's_sign": {"agree": 3, "disagree": 0}, "on_each_pair's_order": {"agree": 3, "disagree": 0}, "mean_difference": -15.3, "mean_absolute_difference_as_percent_of_the_mean_size": 1.9, "mean_absolute_difference_in_changes_between_members_as_percent_of_their_mean_size": 13.9}, "HSE06 against r²SCAN+rVV10": {"on_each_member's_sign": {"agree": 3, "disagree": 0}, "on_each_pair's_order": {"agree": 3, "disagree": 0}, "mean_difference": 63.1, "mean_absolute_difference_as_percent_of_the_mean_size": 7.9, "mean_absolute_difference_in_changes_between_members_as_percent_of_their_mean_size": 6.7}}}, {"quantity": "the wurtzite phase's gap, in eV", "methods_and_checks": ["DFT, from structures that the learned potential PET-MAD proposed. Each semilocal functional has its own relaxations, and any other method is a single point on those of r²SCAN+rVV10. The gap counts a defect's level. The nearest checks against measurements follow. The HSE06 gap, against AlScN, AlBN, AlYN and ZnMgO films: 12% off on 13 values (mark 10%); the changes are 39% off; 7 of 8 go the right way. This missed our marks."], "members": [{"member": "Mg", "r²SCAN+rVV10": 2.31, "r²SCAN": 2.31, "PBEsol": 1.83, "LDA": 2.06, "HSE06": 3.19}, {"member": "Ca", "r²SCAN+rVV10": 2.16, "r²SCAN": 2.15, "PBEsol": 1.69, "LDA": 1.91, "HSE06": 3.09}, {"member": "Zn", "r²SCAN+rVV10": 2.12, "r²SCAN": 2.12, "PBEsol": 1.66, "LDA": 1.88, "HSE06": 3.04}], "agreement": {"margin": 0.03, "all methods": {"on_each_member's_sign": {"agree": 3, "disagree": 0}, "on_each_pair's_order": {"agree": 2, "disagree": 0, "too_close_to_tell": 1}}, "r²SCAN against r²SCAN+rVV10": {"on_each_member's_sign": {"agree": 3, "disagree": 0}, "on_each_pair's_order": {"agree": 2, "disagree": 0, "too_close_to_tell": 1}, "mean_difference": -0.00333, "mean_absolute_difference_as_percent_of_the_mean_size": 0.2, "mean_absolute_difference_in_changes_between_members_as_percent_of_their_mean_size": 5.3}, "PBEsol against r²SCAN+rVV10": {"on_each_member's_sign": {"agree": 3, "disagree": 0}, "on_each_pair's_order": {"agree": 2, "disagree": 0, "too_close_to_tell": 1}, "mean_difference": -0.47, "mean_absolute_difference_as_percent_of_the_mean_size": 21.4, "mean_absolute_difference_in_changes_between_members_as_percent_of_their_mean_size": 10.5}, "LDA against r²SCAN+rVV10": {"on_each_member's_sign": {"agree": 3, "disagree": 0}, "on_each_pair's_order": {"agree": 2, "disagree": 0, "too_close_to_tell": 1}, "mean_difference": -0.247, "mean_absolute_difference_as_percent_of_the_mean_size": 11.2, "mean_absolute_difference_in_changes_between_members_as_percent_of_their_mean_size": 5.3}, "HSE06 against r²SCAN+rVV10": {"on_each_member's_sign": {"agree": 3, "disagree": 0}, "on_each_pair's_order": {"agree": 3, "disagree": 0}, "mean_difference": 0.91, "mean_absolute_difference_as_percent_of_the_mean_size": 41.4, "mean_absolute_difference_in_changes_between_members_as_percent_of_their_mean_size": 26.3}}}, {"quantity": "the barrier to uniform reversal by the layered hexagonal structure, in meV per formula unit", "methods_and_checks": ["DFT, from structures that the learned potential PET-MAD proposed. Each semilocal functional has its own relaxations, and any other method is a single point on those of r²SCAN+rVV10. A barrier is its top over the starting state, so it leaves out the larger climb from any lower structure on the way. Barriers have no measured values. The nearest checks against measurements follow, for r²SCAN+rVV10. The steepest slope of a uniform reversal's energy against its polarisation, in stress-free cells, against alloy films' coercive fields: 4.0 times as large on 9 values (mark 50%). This missed our marks. In clamped AlScN it's 6 times. Films switch by nuclei and moving walls. That slope's relative changes, against those of coercive fields: the changes are 39% off; 12 of 14 go the right way. This met our marks."], "members": [{"member": "Mg", "r²SCAN+rVV10": 432.3, "r²SCAN": 438.8, "PBEsol": 411.5, "LDA": 427.0, "HSE06": 433.5}, {"member": "Ca", "r²SCAN+rVV10": 425.3, "r²SCAN": 432.5, "PBEsol": 402.6, "LDA": 416.8, "HSE06": 428.6}, {"member": "Zn", "r²SCAN+rVV10": 443.6, "r²SCAN": 449.3, "PBEsol": 422.2, "LDA": 439.1, "HSE06": 443.7}], "agreement": {"margin": 2.0, "all methods": {"on_each_member's_sign": {"agree": 3, "disagree": 0}, "on_each_pair's_order": {"agree": 3, "disagree": 0}}, "r²SCAN against r²SCAN+rVV10": {"on_each_member's_sign": {"agree": 3, "disagree": 0}, "on_each_pair's_order": {"agree": 3, "disagree": 0}, "mean_difference": 6.47, "mean_absolute_difference_as_percent_of_the_mean_size": 1.5, "mean_absolute_difference_in_changes_between_members_as_percent_of_their_mean_size": 8.2}, "PBEsol against r²SCAN+rVV10": {"on_each_member's_sign": {"agree": 3, "disagree": 0}, "on_each_pair's_order": {"agree": 3, "disagree": 0}, "mean_difference": -21.6, "mean_absolute_difference_as_percent_of_the_mean_size": 5.0, "mean_absolute_difference_in_changes_between_members_as_percent_of_their_mean_size": 10.4}, "LDA against r²SCAN+rVV10": {"on_each_member's_sign": {"agree": 3, "disagree": 0}, "on_each_pair's_order": {"agree": 3, "disagree": 0}, "mean_difference": -6.1, "mean_absolute_difference_as_percent_of_the_mean_size": 1.4, "mean_absolute_difference_in_changes_between_members_as_percent_of_their_mean_size": 21.9}, "HSE06 against r²SCAN+rVV10": {"on_each_member's_sign": {"agree": 3, "disagree": 0}, "on_each_pair's_order": {"agree": 3, "disagree": 0}, "mean_difference": 1.53, "mean_absolute_difference_as_percent_of_the_mean_size": 0.4, "mean_absolute_difference_in_changes_between_members_as_percent_of_their_mean_size": 17.5}}}, {"quantity": "the barrier on the lowest free path found, in meV per formula unit", "methods_and_checks": ["DFT, from structures that the learned potential PET-MAD proposed. Each semilocal functional has its own relaxations, and any other method is a single point on those of r²SCAN+rVV10. A barrier is its top over the starting state, so it leaves out the larger climb from any lower structure on the way. On a free path the rows of atoms needn't reverse in step, so its barrier depends on the cell's size. The main method is r²SCAN+rVV10. The other methods have only the saddle that is highest in the main one. Barriers have no measured values. The nearest checks against measurements follow, for r²SCAN+rVV10. The steepest slope of a uniform reversal's energy against its polarisation, in stress-free cells, against alloy films' coercive fields: 4.0 times as large on 9 values (mark 50%). This missed our marks. In clamped AlScN it's 6 times. Films switch by nuclei and moving walls. That slope's relative changes, against those of coercive fields: the changes are 39% off; 12 of 14 go the right way. This met our marks."], "members": [{"member": "Mg", "r²SCAN+rVV10": 114.6, "r²SCAN": 108.4, "PBEsol": 107.3, "LDA": 115.1, "HSE06": 104.9}, {"member": "Ca", "r²SCAN+rVV10": 112.7, "r²SCAN": 106.3, "PBEsol": 105.2, "LDA": 113.0, "HSE06": 102.6}, {"member": "Zn", "r²SCAN+rVV10": 116.5, "r²SCAN": 110.2, "PBEsol": 109.1, "LDA": 117.0, "HSE06": 106.5}], "agreement": {"margin": 2.0, "all methods": {"on_each_member's_sign": {"agree": 3, "disagree": 0}, "on_each_pair's_order": {"agree": 1, "disagree": 0, "too_close_to_tell": 2}}, "r²SCAN against r²SCAN+rVV10": {"on_each_member's_sign": {"agree": 3, "disagree": 0}, "on_each_pair's_order": {"agree": 1, "disagree": 0, "too_close_to_tell": 2}, "mean_difference": -6.3, "mean_absolute_difference_as_percent_of_the_mean_size": 5.5, "mean_absolute_difference_in_changes_between_members_as_percent_of_their_mean_size": 5.3}, "PBEsol against r²SCAN+rVV10": {"on_each_member's_sign": {"agree": 3, "disagree": 0}, "on_each_pair's_order": {"agree": 1, "disagree": 0, "too_close_to_tell": 2}, "mean_difference": -7.4, "mean_absolute_difference_as_percent_of_the_mean_size": 6.5, "mean_absolute_difference_in_changes_between_members_as_percent_of_their_mean_size": 5.3}, "LDA against r²SCAN+rVV10": {"on_each_member's_sign": {"agree": 3, "disagree": 0}, "on_each_pair's_order": {"agree": 1, "disagree": 0, "too_close_to_tell": 2}, "mean_difference": 0.433, "mean_absolute_difference_as_percent_of_the_mean_size": 0.4, "mean_absolute_difference_in_changes_between_members_as_percent_of_their_mean_size": 5.3}, "HSE06 against r²SCAN+rVV10": {"on_each_member's_sign": {"agree": 3, "disagree": 0}, "on_each_pair's_order": {"agree": 1, "disagree": 0, "too_close_to_tell": 2}, "mean_difference": -9.93, "mean_absolute_difference_as_percent_of_the_mean_size": 8.7, "mean_absolute_difference_in_changes_between_members_as_percent_of_their_mean_size": 10.5}}}, {"quantity": "the polarisation that reverses by the layered hexagonal structure, in μC/cm²", "methods_and_checks": ["DFT, from structures that the learned potential PET-MAD proposed. Each semilocal functional has its own relaxations, and any other method is a single point on those of r²SCAN+rVV10. The nearest checks against measurements follow, for r²SCAN+rVV10. The polarisation, against the remanent one of AlScN, AlBN, AlYN, AlGdN, GaScN and ZnMgO films: 7% off on 15 values (mark 10%); the changes are 37% off; 6 of 6 go the right way. This met our marks."], "members": [{"member": "Mg", "r²SCAN+rVV10": 132.5, "r²SCAN": 131.9, "PBEsol": 132.1, "LDA": 134.8}, {"member": "Ca", "r²SCAN+rVV10": 130.9, "r²SCAN": 130.3, "PBEsol": 130.6, "LDA": 133.3}, {"member": "Zn", "r²SCAN+rVV10": 133.1, "r²SCAN": 132.4, "PBEsol": 132.7, "LDA": 135.5}], "agreement": {"margin": 0.3, "all methods": {"on_each_member's_sign": {"agree": 3, "disagree": 0}, "on_each_pair's_order": {"agree": 3, "disagree": 0}}, "r²SCAN against r²SCAN+rVV10": {"on_each_member's_sign": {"agree": 3, "disagree": 0}, "on_each_pair's_order": {"agree": 3, "disagree": 0}, "mean_difference": -0.633, "mean_absolute_difference_as_percent_of_the_mean_size": 0.5, "mean_absolute_difference_in_changes_between_members_as_percent_of_their_mean_size": 4.5}, "PBEsol against r²SCAN+rVV10": {"on_each_member's_sign": {"agree": 3, "disagree": 0}, "on_each_pair's_order": {"agree": 3, "disagree": 0}, "mean_difference": -0.367, "mean_absolute_difference_as_percent_of_the_mean_size": 0.3, "mean_absolute_difference_in_changes_between_members_as_percent_of_their_mean_size": 4.5}, "LDA against r²SCAN+rVV10": {"on_each_member's_sign": {"agree": 3, "disagree": 0}, "on_each_pair's_order": {"agree": 3, "disagree": 0}, "mean_difference": 2.37, "mean_absolute_difference_as_percent_of_the_mean_size": 1.8, "mean_absolute_difference_in_changes_between_members_as_percent_of_their_mean_size": 4.5}}}]}